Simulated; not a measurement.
{"series": "Core levels after a step on α-cristobalite SiO₂(101) with 4.9 single silanols per nm²: BCl₃ loses one Cl after another, the first as it arrives from the gas", "what_changes": "the number of ligands already lost", "about": "These values are gathered from the members' own records, and the series may have further members that aren't given here. A pair of members is compared in the methods that have both. The methods disagree on it if two put it in opposite orders, each by more than any stated margin, and it's otherwise too close to tell if one is within that margin. Signs are counted likewise. A percentage is null where the mean size is within the margin. Agreement between methods doesn't show that they're right.", "quantities": [{"quantity": "B 1s binding energy from the clean face's vacuum level, in eV", "methods_and_checks": ["Plane-wave PAW DFT in VASP 6.6.1, as the difference of total energies with and without a core hole, corrected on a surface for the hole's periodic images. Each functional takes the same structure, which r²SCAN+rVV10 in our DFT code relaxed, mostly from a learned potential's proposal. Each element's binding energies are tied to one measured line, so the functionals' agreement on their size shows little, and it's their changes between members that test them. The runs have a frozen core, and on our test molecules r²SCAN's 2p shifts of Al, Si, P and S were on average 6 to 7% larger than all-electron PySCF's, by up to 0.6 eV, and some metals' were off by as large a share or more. A small shift whose initial- and final-state parts nearly cancel can be off by a larger one. A member with unlike atoms of an element gives the sort that its note names. Unless the quantity names an element, that atom can be of another element from one member to the next, as the one that binds comes first. Outside metals each face has its own zero, its vacuum level, so a change of binding energy between faces includes that of their potentials, and spectra wouldn't show it as it stands. Members can differ in their site and coverage, and their own records have the known errors."], "members": [{"member": "0", "note": "1s of B in BCl2, bonded to 2 Cl, and to O of the surface; its own record has a doubt; its sort is unchecked against measurements", "r²SCAN": 199.26, "HSE06": 199.24, "PBEsol": 199.18}, {"member": "1", "note": "1s of B in BCl, bonded to Cl, and to 2 O of the surface; its sort is unchecked against measurements", "r²SCAN": 199.39, "HSE06": 199.36, "PBEsol": 199.3}], "agreement": {"margin": 0.1, "all methods": {"on_each_member's_sign": {"agree": 2, "disagree": 0}, "on_each_pair's_order": {"agree": 1, "disagree": 0}}, "HSE06 against r²SCAN": {"on_each_member's_sign": {"agree": 2, "disagree": 0}, "on_each_pair's_order": {"agree": 1, "disagree": 0}, "mean_difference": -0.025, "mean_absolute_difference_as_percent_of_the_mean_size": 0.0, "mean_absolute_difference_in_changes_between_members_as_percent_of_their_mean_size": 7.7}, "PBEsol against r²SCAN": {"on_each_member's_sign": {"agree": 2, "disagree": 0}, "on_each_pair's_order": {"agree": 1, "disagree": 0}, "mean_difference": -0.085, "mean_absolute_difference_as_percent_of_the_mean_size": 0.0, "mean_absolute_difference_in_changes_between_members_as_percent_of_their_mean_size": 7.7}}}, {"quantity": "Cl 2p3/2 binding energy from the clean face's vacuum level, in eV", "methods_and_checks": ["Plane-wave PAW DFT in VASP 6.6.1, as the difference of total energies with and without a core hole, corrected on a surface for the hole's periodic images. Each functional takes the same structure, which r²SCAN+rVV10 in our DFT code relaxed, mostly from a learned potential's proposal. Each element's binding energies are tied to one measured line, so the functionals' agreement on their size shows little, and it's their changes between members that test them. The runs have a frozen core, and on our test molecules r²SCAN's 2p shifts of Al, Si, P and S were on average 6 to 7% larger than all-electron PySCF's, by up to 0.6 eV, and some metals' were off by as large a share or more. A small shift whose initial- and final-state parts nearly cancel can be off by a larger one. A member with unlike atoms of an element gives the sort that its note names. Unless the quantity names an element, that atom can be of another element from one member to the next, as the one that binds comes first. Outside metals each face has its own zero, its vacuum level, so a change of binding energy between faces includes that of their potentials, and spectra wouldn't show it as it stands. Members can differ in their site and coverage, and their own records have the known errors."], "members": [{"member": "0", "note": "2p3/2 of Cl in BCl2, bonded to B; its own record has a doubt; its sort is unchecked against measurements", "r²SCAN": 205.93, "HSE06": 205.94, "PBEsol": 205.88}, {"member": "1", "note": "2p3/2 of Cl in BCl, bonded to B; its sort is unchecked against measurements", "r²SCAN": 205.86, "HSE06": 205.88, "PBEsol": 205.84}], "agreement": {"margin": 0.1, "all methods": {"on_each_member's_sign": {"agree": 2, "disagree": 0}, "on_each_pair's_order": {"agree": 0, "disagree": 0, "too_close_to_tell": 1}}, "HSE06 against r²SCAN": {"on_each_member's_sign": {"agree": 2, "disagree": 0}, "on_each_pair's_order": {"agree": 0, "disagree": 0, "too_close_to_tell": 1}, "mean_difference": 0.015, "mean_absolute_difference_as_percent_of_the_mean_size": 0.0, "mean_absolute_difference_in_changes_between_members_as_percent_of_their_mean_size": null}, "PBEsol against r²SCAN": {"on_each_member's_sign": {"agree": 2, "disagree": 0}, "on_each_pair's_order": {"agree": 0, "disagree": 0, "too_close_to_tell": 1}, "mean_difference": -0.035, "mean_absolute_difference_as_percent_of_the_mean_size": 0.0, "mean_absolute_difference_in_changes_between_members_as_percent_of_their_mean_size": null}}}, {"quantity": "shift from the substrate's own line, of a surface atom that the species has changed, in eV", "methods_and_checks": ["Plane-wave PAW DFT in VASP 6.6.1, as the difference of total energies with and without a core hole, corrected on a surface for the hole's periodic images. Each functional takes the same structure, which r²SCAN+rVV10 in our DFT code relaxed, mostly from a learned potential's proposal. Each element's binding energies are tied to one measured line, so the functionals' agreement on their size shows little, and it's their changes between members that test them. The runs have a frozen core, and on our test molecules r²SCAN's 2p shifts of Al, Si, P and S were on average 6 to 7% larger than all-electron PySCF's, by up to 0.6 eV, and some metals' were off by as large a share or more. A small shift whose initial- and final-state parts nearly cancel can be off by a larger one. A member with unlike atoms of an element gives the sort that its note names. Unless the quantity names an element, that atom can be of another element from one member to the next, as the one that binds comes first. Outside metals each face has its own zero, its vacuum level, so a change of binding energy between faces includes that of their potentials, and spectra wouldn't show it as it stands. Members can differ in their site and coverage, and their own records have the known errors."], "members": [{"member": "0", "note": "1s of surface O bonded to Si, and to B of the species; its own record has a doubt; its sort is unchecked against measurements", "r²SCAN": 0.7, "HSE06": 0.7, "PBEsol": 0.7}, {"member": "1", "note": "1s of surface O bonded to Si, and to B of the species; its sort is unchecked against measurements", "r²SCAN": 0.44, "HSE06": 0.46, "PBEsol": 0.47}], "agreement": {"margin": 0.1, "all methods": {"on_each_member's_sign": {"agree": 2, "disagree": 0}, "on_each_pair's_order": {"agree": 1, "disagree": 0}}, "HSE06 against r²SCAN": {"on_each_member's_sign": {"agree": 2, "disagree": 0}, "on_each_pair's_order": {"agree": 1, "disagree": 0}, "mean_difference": 0.01, "mean_absolute_difference_as_percent_of_the_mean_size": 1.8, "mean_absolute_difference_in_changes_between_members_as_percent_of_their_mean_size": 7.7}, "PBEsol against r²SCAN": {"on_each_member's_sign": {"agree": 2, "disagree": 0}, "on_each_pair's_order": {"agree": 1, "disagree": 0}, "mean_difference": 0.015, "mean_absolute_difference_as_percent_of_the_mean_size": 2.6, "mean_absolute_difference_in_changes_between_members_as_percent_of_their_mean_size": 11.5}}}]}